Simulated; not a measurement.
{"property": "cleavage", "host": "TiGe2", "host_structure": "C54", "plane": "(0 0 1)", "series": ["The cleavage of C54 TiGe2", "The cleavage of C54 crystals on (0 0 1)"], "definition": "The work of separation is the energy to part the crystal at a cut, per unit area, and so is the sum of the two new faces' energies. The rigid one moves the two sides apart with no atom relaxed, and the traction is its slope with the opening. The cut is the one with the lowest relaxed work that was found in the plane's own cell, and the lowest work also counts any wider cell that was searched. Griffith's toughness is the stress intensity at which a sharp mode-I crack on this plane releases the lowest work, by anisotropic elasticity in plane strain. It is given as a range over the directions of the crack's front. It leaves out lattice trapping and plastic flow, so a ductile metal's real toughness is far higher. The z axis is the plane's normal, so a slab's upper face is (0 0 1).", "method": "r²SCAN in VASP 6.6.1 (a patched build), on 24 atoms that are 17.5 Å thick, in a cell of 5.00 × 5.00 Å at 61°, with about 12.5 Å of vacuum once they're apart. The learned potential PET-MAD ranked 3 cuts of the plane's own cell, and searched the lowest for other forms, in 92 relaxations from shakes and bursts of heat. It searched 3 doubled cells likewise, for reconstructions and stepped cuts, in 1100 more. r²SCAN then relaxed the starts that are listed, and every value and structure here is DFT's. No atom was added or removed, and a reconstruction of a longer period would be missed. Proposed forms in which a layer peels off were left out, since in a metastable crystal they begin another phase. So were clean faces on which the search's heat or hard shakes had put an atom on another element's site, or sunk one metal below another, which takes diffusion. The slab's middle, with 6 of its atoms, was held as in the crystal. The rest was relaxed on 25 k-points, and the energy is on 64 k-points, with Methfessel–Paxton smearing of 0.2 eV and, where its faces differ, a dipole correction. A relaxation had that only if the slab has a gap and its two vacuum levels differ by over 1 eV. The closed cell has the same points in the plane, and its cut was opened by lengthening its third vector, with fewer points along that as it opens, which can move the curve's tail by up to 3% of the work. All values are from plane waves to 600 eV and the PAW datasets Ti_sv_GW and Ge_d_GW. Stresses were corrected for the basis's Pulay stress. Moments, parallel on each face, were tried on any d elements among the atoms that lose bonds. A magnetic state is given if it's over 4 meV lower, so where moments are just setting in, a traction can be too high by a few per cent of the peak. PBEsol, RPBE and r²SCAN+rVV10 repeated the key energies, and the traction at r²SCAN's peak, as single points on its structures, strained to their own lattices, but for r²SCAN+rVV10, which is on r²SCAN's. The other functionals had the starting moments of r²SCAN's magnetic states, and tried no others. Bader's charges are from critic2. Neighbours are listed out to 3.20 Å, or to 1.22 times the nearest one's distance if that is more, and gaps are those on the k-mesh. There is no spin–orbit coupling, zero-point motion or temperature.", "known_errors": "The main method missed its check against published measurements, most of them taken from abstracts or at second hand: Griffith's toughness was off by 64% (1.3 MPa√m) at the median of 12 measured planes of metallic crystals, and too low in 9, as plastic flow adds to the real one, and the order was right in 60% of the pairs whose measurements differ by over 30%. The plane of lowest toughness was one that is seen to cleave most readily in 36 of 47 crystals. In a sample of planes, a finer k-mesh or a thicker slab moved the work by under 1%, but by 3% where a face reconstructs deeply. Single points in a second code, our DFT code, on the same structures gave most works within 2%, and all within about 4%. With dispersion a slab still attracts its images: twice the vacuum raised such functionals' works by up to 0.013 J/m², which is 3% of a layered crystal's. A harder search of the wider cells was then added wherever a wider form competes, except in metallic elements, but such a plane may have a still lower one. The traction is that of the cut of the lowest rigid work, and on the learned potential another cut's peak is over 10% lower in 4% of planes.", "doubts": ["Some of these results are doubtful; see the notes after them."], "rigid_work_of_separation_J_per_m2": {"r2SCAN": 3.46, "PBEsol": 3.64, "RPBE": 2.81, "r2SCAN+rVV10": 3.94}, "relaxed_work_of_separation_J_per_m2": {"r2SCAN": 3.31, "PBEsol": 3.53, "RPBE": 2.66, "r2SCAN+rVV10": 3.81}, "relaxed_work_of_separation_in_a_wider_cell_J_per_m2": {"r2SCAN": 3.06, "PBEsol": 3.7, "RPBE": 2.58, "r2SCAN+rVV10": 3.6}, "agreement_on_the_lowest_work": "The methods span 1.02 J/m², or 32% of their mean size.", "peak_traction_GPa": {"r2SCAN": 28.4, "PBEsol": 29.2, "RPBE": 24.0, "r2SCAN+rVV10": 29.6}, "agreement_on_the_traction": "The methods span 5.6 GPa, or 20% of their mean size.", "opening_at_the_peak_r2SCAN_ang": 0.54, "cut": {"bonds_broken_in_the_cell": "4 Ti–Ge of 2.62 Å, 2 Ge–Ge of 2.63 Å", "outermost_atoms": "1 Ti + 2 Ge on both faces", "gap_between_its_atomic_planes_ang": 2.19, "bonds_broken_per_nm2": 27.6, "rigid_work_per_broken_bond_r2SCAN_eV": 0.78}, "perfect_crystal_r2SCAN": {"space_group": "Fddd (70)", "conventional_cell_to_which_the_indices_refer": {"a_ang": 8.626, "b_ang": 5.039, "c_ang": 8.742}, "atoms": [{"element": "Ti", "neighbours_ang": "4 Ge at 2.619, 2 Ge at 2.860, 4 Ge at 2.909", "bader_charge_e": 1.24}, {"element": "Ge", "neighbours_ang": "2 Ti at 2.619, 2 Ge at 2.632, 1 Ti at 2.860, 2 Ge at 2.886, 1 Ge at 2.907, 2 Ti at 2.909", "bader_charge_e": -0.62}]}, "rigid_opening_r2SCAN": {"columns": ["opening_ang", "energy_J_per_m2", "traction_GPa"], "rows": ["0 | 0.0 | -0.12", "0.15 | 0.128 | 15.7", "0.3 | 0.437 | 24.4", "0.45 | 0.836 | 27.9", "0.54 | 1.091 | 28.4", "0.6 | 1.26 | 28.2", "0.8 | 1.792 | 24.3", "1.05 | 2.315 | 16.6", "1.4 | 2.777 | 10.5", "1.9 | 3.116 | 4.41", "2.6 | 3.322 | 2.01", "3.6 | 3.419 | 0.46", "apart | 3.457 | –"]}, "starts_on_the_coarser_mesh_r2SCAN": [{"start": "the rigid cut", "work_J_per_m2": 3.31, "ended": "as the one given"}, {"start": "the rigid cut", "cut": {"bonds_broken_in_the_cell": "4 Ti–Ge of 2.62 Å, 2 Ge–Ge of 2.63 Å, 1 Ti–Ge of 2.86 Å, 2 Ge–Ge of 2.89 Å, 2 Ti–Ge of 2.91 Å, 1 Ge–Ge of 2.91 Å", "outermost_atoms": "1 Ge on the upper face and 1 Ti + 1 Ge on the lower", "shape": "it shares one atomic plane's atoms between the sides"}, "work_J_per_m2": 3.63}, {"start": "a shake of the best", "work_J_per_m2": 3.31}, {"start": "the potential's lowest", "cells": 2, "work_J_per_m2": 3.25}, {"start": "the potential's lowest", "cells": 2, "work_J_per_m2": 3.27}, {"start": "the potential's lowest", "cells": 2, "work_J_per_m2": 3.06, "ended": "as the one given"}], "relaxed_slab_r2SCAN": {"work_function_eV": 4.17, "outermost_atoms_of_either_face": [{"element": "Ge", "depth_ang": 0.0, "moved_outwards_ang": 0.13, "moved_sideways_ang": 0.11, "neighbours_ang": "1 Ge at 2.710, 1 Ge at 2.720, 1 Ti at 2.721, 1 Ti at 2.816, 1 Ge at 2.882, 1 Ti at 2.884, 1 Ti at 2.999, 1 Ge at 3.086", "bader_charge_e": -0.57}, {"element": "Ti", "depth_ang": 0.19, "moved_outwards_ang": -0.06, "moved_sideways_ang": 0.0, "neighbours_ang": "2 Ge at 2.565, 2 Ge at 2.816, 2 Ge at 2.884, 2 Ge at 2.999", "bader_charge_e": 1.24}, {"element": "Ge", "depth_ang": 2.27, "moved_outwards_ang": 0.05, "moved_sideways_ang": 0.06, "neighbours_ang": "1 Ti at 2.565, 1 Ti at 2.656, 1 Ge at 2.688, 1 Ge at 2.710, 2 Ge at 2.833, 1 Ti at 2.846, 1 Ti at 2.901, 1 Ti at 2.935, 1 Ge at 3.013", "bader_charge_e": -0.65}, {"element": "Ti", "depth_ang": 2.36, "moved_outwards_ang": -0.04, "moved_sideways_ang": 0.0, "neighbours_ang": "2 Ge at 2.598, 2 Ge at 2.721, 2 Ge at 2.846, 2 Ge at 2.901, 2 Ge at 2.935", "bader_charge_e": 1.24}], "structure": {"cell_ang": [[4.995, 0.0, 0.0], [2.453, 4.351, 0.0], [0.0, 0.0, 27.8]], "atoms_ang": ["Ti 0.132 -13.053 6.308", "Ge 0.127 -7.343 6.118", "Ge 2.503 -5.711 6.118", "Ti 2.542 -4.351 8.474", "Ge 2.606 -10.209 8.384", "Ge 0.112 -11.547 8.384", "Ti 1.403 -15.229 10.630", "Ge 1.346 -9.430 10.628", "Ge 3.825 -7.975 10.628", "Ti 3.813 -6.527 12.807", "Ge 3.885 -12.320 12.807", "Ge 1.375 -13.786 12.807", "Ti 2.674 -17.405 14.992", "Ge 2.602 -11.611 14.992", "Ge 5.112 -10.145 14.992", "Ti 5.083 -8.702 17.170", "Ge 5.140 -14.502 17.171", "Ge 2.661 -15.956 17.171", "Ti 3.945 -19.580 19.325", "Ge 3.881 -13.722 19.415", "Ge 6.374 -12.384 19.415", "Ti 6.354 -10.878 21.491", "Ge 6.360 -16.589 21.681", "Ge 3.984 -18.220 21.681"]}}, "slab_in_the_wider_cell_r2SCAN": {"cell": "5.04 × 8.63 Å", "sort": "a reconstruction of the same cut", "work_function_eV": 4.48, "outermost_atoms_of_either_face": [{"element": "Ge", "depth_ang": 0.0, "neighbours_ang": "1 Ge at 2.404, 1 Ti at 2.616, 1 Ti at 2.750, 1 Ti at 2.764, 1 Ti at 2.921", "bader_charge_e": -0.78}, {"element": "Ge", "depth_ang": 0.13, "neighbours_ang": "1 Ge at 2.404, 1 Ge at 2.557, 1 Ti at 2.627, 1 Ti at 2.652, 1 Ti at 2.708, 1 Ge at 2.929, 1 Ge at 3.164", "bader_charge_e": -0.64}, {"element": "Ge", "depth_ang": 0.24, "neighbours_ang": "1 Ge at 2.542, 1 Ge at 2.608, 1 Ti at 2.750, 1 Ge at 2.819, 1 Ti at 2.977", "bader_charge_e": -0.34}, {"element": "Ti", "depth_ang": 0.74, "neighbours_ang": "1 Ge at 2.557, 1 Ge at 2.588, 1 Ge at 2.627, 1 Ge at 2.708, 1 Ge at 2.750, 2 Ge at 2.922, 1 Ti at 3.017, 1 Ti at 3.162", "bader_charge_e": 1.22}, {"element": "Ge", "depth_ang": 0.77, "neighbours_ang": "1 Ge at 2.557, 1 Ge at 2.608, 1 Ge at 2.622, 1 Ti at 2.696, 1 Ge at 2.819, 1 Ti at 2.923, 1 Ge at 3.142", "bader_charge_e": -0.23}], "structure": {"cell_ang": [[2.542, -4.351, 0.0], [7.449, 4.351, 0.0], [0.0, 0.0, 27.8]], "atoms_ang": ["Ti -0.148 -13.095 6.335", "Ge 0.121 -8.444 5.598", "Ge 2.265 -5.442 5.843", "Ti 2.702 -4.256 8.538", "Ge 2.546 -8.681 8.548", "Ge 0.158 -11.488 8.341", "Ti 1.406 -15.236 10.610", "Ge 1.249 -9.442 10.628", "Ge 3.927 -7.964 10.669", "Ti 3.812 -6.526 12.807", "Ge 3.884 -12.319 12.807", "Ge 1.374 -13.785 12.807", "Ti 2.673 -17.403 14.993", "Ge 2.601 -11.610 14.993", "Ge 5.111 -10.144 14.993", "Ti 5.038 -8.729 17.152", "Ge 5.119 -14.470 17.159", "Ge 2.597 -16.026 17.239", "Ti 4.087 -19.535 19.459", "Ge 3.909 -13.754 19.364", "Ge 7.641 -13.131 19.831", "Ti 7.247 -9.051 21.332", "Ge 7.149 -16.645 21.426", "Ge 4.884 -17.642 22.073", "Ti 4.233 -14.879 6.468", "Ge 4.332 -7.284 6.373", "Ge 6.596 -6.288 5.727", "Ti 7.393 -4.394 8.340", "Ge 7.571 -10.175 8.436", "Ge 3.840 -10.798 7.969", "Ti 6.443 -15.200 10.648", "Ge 6.361 -9.459 10.641", "Ge 8.883 -7.903 10.560", "Ti 8.807 -6.526 12.807", "Ge 8.879 -12.319 12.807", "Ge 6.369 -13.785 12.807", "Ti 7.668 -17.403 14.993", "Ge 7.596 -11.610 14.993", "Ge 10.106 -10.144 14.993", "Ti 10.074 -8.693 17.189", "Ge 10.232 -14.487 17.172", "Ge 7.553 -15.965 17.131", "Ti 8.778 -19.674 19.262", "Ge 8.934 -15.248 19.251", "Ge 11.322 -12.441 19.459", "Ti 11.628 -10.834 21.465", "Ge 11.359 -15.485 22.201", "Ge 9.216 -18.487 21.957"]}}, "notes_on_the_results": {"doubts": ["r²SCAN gave no elastic constants, so there is no toughness. Its run crashed, or ran out of time or memory.", "Atoms over 2 Å below the wider slab's faces moved by up to 1.5 Å, which in a metastable crystal may begin another phase. Part of the gain would then be the crystal's, and grow with the slab's thickness."]}, "run_times": ["r²SCAN relaxation of the crystal, in VASP (6 atoms): 1,273 s on 32 vCPUs (AMD EPYC).", "a search of cuts and their faces on the learned potential PET-MAD, 2 runs (24 atoms): 246 to 291 s each on 16 vCPUs (AMD EPYC).", "r²SCAN relaxation of a slab, in VASP, 11 runs (24 to 48 atoms): 2,013 to 9,057 s each on 32 vCPUs (AMD EPYC, Intel Xeon).", "r²SCAN trial of moments, in VASP, 3 runs (24 to 48 atoms): 2,276 to 5,973 s each on 32 vCPUs (AMD EPYC, Intel Xeon).", "r²SCAN relaxation of a slab, from a shake, in VASP (24 atoms): 2,226 s on 32 vCPUs (AMD EPYC).", "r²SCAN single point of a slab, in VASP, 6 runs (24 to 48 atoms): 901 to 12,257 s each on 32 vCPUs (AMD EPYC, Intel Xeon).", "r²SCAN single point of the closed cell, in VASP (24 atoms): 1,253 s on 32 vCPUs (AMD EPYC).", "r²SCAN single point of a partly opened cut, in VASP, 11 runs (24 atoms): 1,028 to 9,709 s each on 32 vCPUs (AMD EPYC, Intel Xeon).", "PBEsol relaxation of the crystal, in VASP (6 atoms): 205 s on 32 vCPUs (AMD EPYC).", "PBEsol single point of the closed cell, in VASP (24 atoms): 418 s on 32 vCPUs (AMD EPYC).", "PBEsol single point of a slab, in VASP, 4 runs (24 to 48 atoms): 944 to 3,227 s each on 32 vCPUs (AMD EPYC).", "PBEsol single point of a partly opened cut, in VASP (24 atoms): 4,724 s on 32 vCPUs (AMD EPYC).", "RPBE relaxation of the crystal, in VASP (6 atoms): 239 s on 32 vCPUs (AMD EPYC).", "RPBE single point of the closed cell, in VASP (24 atoms): 427 s on 32 vCPUs (AMD EPYC).", "RPBE single point of a slab, in VASP, 4 runs (24 to 48 atoms): 926 to 3,548 s each on 32 vCPUs (AMD EPYC).", "RPBE single point of a partly opened cut, in VASP (24 atoms): 1,191 s on 32 vCPUs (AMD EPYC).", "r²SCAN+rVV10 single point of the closed cell, in VASP (24 atoms): 701 s on 32 vCPUs (AMD EPYC).", "r²SCAN+rVV10 single point of a slab, in VASP, 4 runs (24 to 48 atoms): 1,460 to 6,583 s each on 32 vCPUs (AMD EPYC, Intel Xeon).", "r²SCAN+rVV10 single point of a partly opened cut, in VASP (24 atoms): 2,078 s on 32 vCPUs (AMD EPYC).", "a search of faces in a wider cell on the learned potential PET-MAD, 9 runs (48 atoms): 356 to 1,423 s each on 16 vCPUs (AMD EPYC, Intel Xeon).", "phonons and stiffness of the unstrained crystal, in VASP, with no result as it passed its time limit: 36,004 s on 32 vCPUs (AMD EPYC)."]}